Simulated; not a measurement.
{"fragment": "AlClI3", "formula": "AlClI3", "face": "NiAl(100)", "about": "Part of a network of reactions for the thermal atomic layer deposition of NiAl on itself. The slab was cut from the crystal at rev-vdW-DF2's lattice (a = 2.881 Å), and is 8.6 Å thick, with its lowest 57% of atoms held and Al outermost. In rev-vdW-DF2 its surface energy is 26% above that of the lowest face that was tried, (110), at chemical potentials midway between those of the film's equilibria with its two neighbouring solids. In rev-vdW-DF2's tests of this slab with Cl, CO and an adatom, a finer k-mesh than the energies' moved an energy of adsorption by up to 0.02 eV (1.4%), a wider cell (where the site was the same) by 0.007 eV (0.4%), and more held layers by 0.03 eV (1.9%), where the percentages are of those energies' mean size.", "method": "Plane-wave PAW DFT. rev-vdW-DF2 made the structures and vibrations, from starts that learned potentials proposed, and r²SCAN+rVV10, optB88-vdW and RPBE are single points on those structures. optB88-vdW is close kin to rev-vdW-DF2, so their agreement shows little, and RPBE has no dispersion, so it binds large fragments too weakly. A star marks what is adsorbed. Each fragment is alone in its cell on a clean face, where a film that grows is crowded and rough. Energies are electronic, with no zero-point energy unless they say so. The slab is Al48Ni36, with its lowest 48 atoms held, in a cell of 1.00 nm² by 27.5 Å, with a dipole correction. Its k-mesh is 2×2 shifted for structures and 3×3 shifted for energies, which are extrapolated from a Gaussian smearing of 0.2 eV. Each energy had a search for lower electronic states. rev-vdW-DF2's also tested for a magnet, and the other methods have spin only where it found one. Free molecules and solids were relaxed in rev-vdW-DF2 too, in cells and meshes of their own, and each method has one cutoff for them and the slab. Atoms count as bonded within 1.22 times the sum of their covalent radii plus 0.1 Å, and hollows of different stacking aren't told apart. Wavenumbers are with the slab held still, so by the reduced mass the stretch of a bond to one of its atoms is too low, by up to about half where that atom is much the lighter.", "search": "The learned potential PET-MAD relaxed 112 starts, which were made by docking it at random sites. It then tried 96 changes to the lowest. Another learned potential relaxed 144 more starts. DFT relaxed 4 of the proposed structures.", "known_errors": ["Against 9 binding energies of H, O and small molecules on Ru, Rh and Ir, derived from measurements, the mean absolute error was 0.33 eV (29% of the mean size) in rev-vdW-DF2, 0.49 (43%) in r²SCAN+rVV10, 0.33 (29%) in optB88-vdW and 0.29 (25%) in RPBE. In rev-vdW-DF2, all of them were too strong. RPBE's error is mostly that of NH₃ and two alkanes, which it binds too weakly or not at all. In rev-vdW-DF2, 7 differences between them of over 0.2 eV (0.61 on average) were 25% off, and 100% had the right sign. So rev-vdW-DF2 missed our pass mark (0.2 eV and 25%, with differences under 50% off and 85% right in sign). Trends between faces are barely tested. No measured case had a halogen, a precursor or a large ligand, or was on Mo or a compound.", "In all 26 whole reactions that were checked against tabulated enthalpies (of metal halides, carbonyls and RuO₄), all four methods put the way from the gaseous precursor to the film too far uphill, by a mean 1.6 to 1.9 eV a molecule (47% to 57% of the mean size). Their spread doesn't show this error, and how it's shared among the steps is unknown.", "A random 75 early fragments were searched again, about three times as hard and from another seed. In rev-vdW-DF2 that found a state over 0.1 eV lower (3% of a mean formation energy) in 6 of them, by at most 0.8 eV. The larger ones among them had had about 50 to 65 starts on PET-MAD, where later ones have 112."], "first_starts_that_became_something_else_on_PET-MAD": {"AlClI2* + I*": 39, "AlClI* + 2 I*": 31, "AlI3* + Cl*": 2, "AlCl* + 3 I*": 1}, "formation_energy_eV": {"reaction": "Al(solid) + HCl(g) + 3 HI(g) → AlClI3* + 2 H2(g)", "rev-vdW-DF2": -7.95, "r²SCAN+rVV10": -8.28, "optB88-vdW": -8.31, "RPBE": -6.14, "range": "2.17 eV, 28% of their mean size (0.36 eV without RPBE)", "signs": "agree"}, "in_rev-vdW-DF2": {"bonded": "Al to 1 Al; Cl to 1 Al; I to 1 Al (×3)", "bonds_to_the_slab_Å": {"Al1–Al(s)": [2.5], "Cl2–Al(s)": [2.32], "I3–Al(s)": [2.71], "I4–Al(s)": [2.71], "I5–Al(s)": [2.67]}, "own_bonds_Å": {"Al1–Cl2": 2.52, "Al1–I3": 2.94, "Al1–I4": 2.94, "Al1–I5": 3.16}, "bader_charge_e": -2.27, "bader_charges_e": {"Al1": 0.69, "Cl2": -0.88, "I3": -0.69, "I4": -0.69, "I5": -0.69}, "work_function_eV": {"clean": 4.22, "with_it": 4.36}, "largest_move_of_a_slab_atom_Å": 0.15, "structure_Å": "Al1 0.00 0.00 2.34; Cl2 1.40 2.10 2.36; I3 -2.45 1.57 2.73; I4 2.39 -1.66 2.73; I5 -1.74 -2.61 2.69; Al(s) -0.14 -0.20 -0.15; Al(s) 1.44 2.16 0.04; Al(s) -2.49 1.39 0.02; Al(s) 2.24 -1.77 0.02; Al(s) -1.71 -2.56 0.03"}, "doubts": ["Some of these results are doubtful; see the notes after them."], "notes_on_the_results": {"doubts": ["In DFT 3 of its 4 starts didn't stay whole, and the lowest of those became AlClI2* + I*, so this minimum may be a high and short-lived one, whose energy is no guide to how strongly the face binds it."]}, "run_times": ["a search for a fragment's poses with the learned potential PET-MAD (89 atoms): 540 s on 16 vCPUs (AMD EPYC).", "relaxations with a learned potential, and not DFT (89 atoms): 13 s on one shared H100.", "rev-vdW-DF2 relaxation of a slab, 5 runs (84 to 89 atoms): 53 to 187 s each on 16 vCPUs (AMD EPYC, Intel Xeon).", "rev-vdW-DF2 single point on a slab, with a search for lower electronic states, 3 runs (84 to 89 atoms): 37 to 256 s each on 16 vCPUs (AMD EPYC, Intel Xeon).", "r²SCAN+rVV10 single point on a slab, with a search for lower electronic states, 2 runs (84 to 89 atoms): 130 to 175 s each on 16 vCPUs (AMD EPYC, Intel Xeon).", "optB88-vdW single point on a slab, with a search for lower electronic states, 2 runs (84 to 89 atoms): 73 to 137 s each on 16 vCPUs (Intel Xeon).", "RPBE single point on a slab, with a search for lower electronic states, 2 runs (84 to 89 atoms): 41 to 44 s each on 16 vCPUs (AMD EPYC, Intel Xeon).", "rev-vdW-DF2 force constants of an adsorbate by finite differences in the DFT code (89 atoms): 769 s on 16 vCPUs (Intel Xeon)."]}